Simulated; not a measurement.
{"formula": "BaSrCdAsP", "space_group": "Cmc2_1", "property": "relaxed structure and formation energy", "method": {"name": "r²SCAN+rVV10", "program": "dft"}, "notes": ["A learned potential took the relaxation's first steps, and DFT finished it. No distortion of lower symmetry was looked for, except any that an order of spins or orbitals brings, so the crystal may be unstable against one.", "The hull is built from a list of measured and predicted phases of these elements, in the same method. Most of those were relaxed by a learned potential and then loosely by DFT, which in a few left the potential's cell as it was.", "Our list of phases has no other structure of this formula, so none was compared.", "The gap in r²SCAN+rVV10 is typically 20 to 30% too narrow, by our tests."], "structure": {"cell": {"a": 4.48, "b": 17.559, "c": 7.383}, "sites": [["Ba", "4a", 0, 0.1988, 0], ["Sr", "4a", 0, 0.0297, 0.3131], ["Cd", "4a", 0, 0.407, 0.1583], ["As", "4a", 0, 0.1691, 0.5599], ["P", "4a", 0, 0.4439, 0.5201]], "relaxed_in": "r²SCAN+rVV10", "before_relaxation": {"source": "a calculated one from the Open Quantum Materials Database", "space_group": "Cmc2_1", "cell": {"a": 4.502, "b": 17.57, "c": 7.522}, "sites": [["Ba", "4a", 0, 0.199, 0], ["Sr", "4a", 0, 0.0306, 0.3217], ["Cd", "4a", 0, 0.4076, 0.1653], ["As", "4a", 0, 0.1695, 0.5674], ["P", "4a", 0, 0.4435, 0.5275]]}}, "values": {"formation_energy_eV_per_atom": -1.149, "energy_above_hull_meV_per_atom": 4, "cohesive_energy_eV_per_atom": 3.57, "band_gap_eV": 1.14, "gap_is_direct": true, "least_direct_gap_eV": 1.14, "density_g_per_cm3": 5.07, "volume_Å3_per_atom": 29.04, "magnetic_order": "none", "dimensions_of_bonding": 3, "is_polar": true, "nearest_neighbours_Å": {"Cd–As": 2.71, "Cd–P": 2.75, "Sr–As": 3.05, "Ba–As": 3.25}, "neighbours": {"Ba": "4 As (2 at 3.25, 1 at 3.29 and 1 at 4.17 Å), 2 P at 3.36 Å, 1 Sr at 3.76 Å and 3 Cd (1 at 3.84 and 2 at 3.85 Å) [BaAs₄P₂ octahedron, uneven bonds, angles 82 to 104°]", "Sr": "1 As at 3.05 Å, 4 P (2 at 3.10 and 2 at 3.15 Å) and 2 Cd at 3.31 Å [1 more As at 3.96 Å]", "Cd": "2 As at 2.71 Å, 2 P at 2.75 and 2.81 Å and 2 Sr at 3.31 Å [CdAs₂P₂ tetrahedron, angles 98 to 112°]", "As": "2 Cd at 2.71 Å (112° apart), 1 Sr at 3.05 Å and 4 Ba (2 at 3.25, 1 at 3.29 and 1 at 4.17 Å)", "P": "2 Cd at 2.75 and 2.81 Å (125° apart), 4 Sr (2 at 3.10 and 2 at 3.15 Å) and 2 Ba at 3.36 Å"}, "shortest_distances_of_other_pairs_Å": {"Sr–Sr": 3.84}, "lowest_mixture_of_other_formulas": [{"formula": "BaSrCdAs2", "space_group": "Cmc2_1", "share_of_atoms": 0.5, "formation_energy_eV_per_atom": -1.184, "structure_is_from": "OQMD"}, {"formula": "BaSrCdP2", "space_group": "Cmc2_1", "share_of_atoms": 0.5, "formation_energy_eV_per_atom": -1.12, "structure_is_by_analogy": true}], "energy_above_that_mixture_meV_per_atom": 4}, "notes_on_the_results": {"notes": ["Through its 4 As and 2 P, Ba shares a face with 1 Sr, edges with 6 Ba, 1 Sr and 3 Cd, and corners with 2 Ba (Ba–As–Ba 164°), 7 Sr and 6 Cd. Through its 1 As and 4 P, Sr shares a face with 1 Ba, edges with 1 Ba, 4 Sr and 4 Cd, and corners with 7 Ba, 4 Sr (Sr–P–Sr 141°) and 2 Cd. Through its 2 As and 2 P, Cd shares edges with 3 Ba and 4 Sr, and corners with 6 Ba, 2 Sr and 4 Cd (Cd–As/P–Cd 112 to 125°).", "The formation energy is relative to bcc Ba, fcc Sr (ferromagnetic in r²SCAN+rVV10, unlike the real metal; the moments lower that metal by about 8 meV per Sr atom), hcp Cd, grey As and black P (measured enthalpies usually start from red P or else from white P, which lies higher).", "No moments survive from a start with parallel spins.", "The band gap is direct, at Γ."], "on_the_method": {"known_error": "On compounds with a large volume per atom in our tests, it missed measured formation enthalpies by 0.06 eV per atom and volumes by 1.7% on average. Its competing phases and elements may have used any of our builds. Put on one zero, their energies agreed within 0.13 meV per atom in nine of ten, but about one magnetic run in fifty ended in another state."}}, "run_times": {"relaxation_and_ground_state": ["The learned potential PET-MAD, first guess at the structure, which DFT may not use (10 atoms): 11 s on 4 vCPUs (AMD EPYC).", "r²SCAN+rVV10 single point, 2 runs (10 atoms): 30 s (36 k-points, spin-polarised) and 37 s (160 k-points) on 4 vCPUs (Intel Xeon).", "r²SCAN+rVV10 relaxation (10 atoms, 36 k-points, 6 steps): 34 s on 4 vCPUs (Intel Xeon).", "r²SCAN+rVV10 single point with band energies (10 atoms, 36 k-points, bands at 62 k-points): 8 s on 16 vCPUs (Intel Xeon).", "r²SCAN+rVV10 single point with band energies (10 atoms, 36 k-points, bands at 9 k-points): 21 s on 4 vCPUs (Intel Xeon).", "Together these used 11 vCPU-minutes."]}}